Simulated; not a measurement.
{"formula": "Pd15Cu4Au", "space_group": "P4/mmm", "property": "magnetic ground state among collinear orders", "method": {"name": "r²SCAN", "program": "dft", "known_error": "On metals with no moment on V to Ni or in an f shell in our tests, it told rightly whether a magnet has a net moment or is an antiferromagnet in 4 of 7, gave moments to 7 of 18 that have no magnetic order, and made weak magnets' moments several times too large. Its competing phases and elements may have used any of our builds. Put on one zero, their energies agreed within 0.13 meV per atom in nine of ten, but about one magnetic run in fifty ended in another state."}, "notes": ["The values leave out spin–orbit coupling."], "values": {"magnetic_order": "none", "kind_of_order_is_decided_in_this_method": true, "net_moment_μB_per_formula_unit": 0.0}, "structure": {"cell": {"a": 3.871, "c": 19.24}, "sites": [["Pd", "1a", 0, 0, 0], ["Pd", "2e", 0, 0.5, 0.5], ["Pd", "2g", 0, 0, 0.2053], ["Pd", "2g", 0, 0, 0.4015], ["Pd", "4i", 0, 0.5, 0.1068], ["Pd", "4i", 0, 0.5, 0.3033], ["Cu", "2h", 0.5, 0.5, 0.2048], ["Cu", "2h", 0.5, 0.5, 0.4017], ["Au", "1c", 0.5, 0.5, 0]], "relaxed_in": "r²SCAN", "starting_structure": "a calculated one from the Alexandria database"}, "ground_state": {"method": "r²SCAN", "program": "dft", "energy_above_hull_meV_per_atom": 1}, "notes_on_the_results": {"notes": ["Weak moments appear on a coarse mesh of k-points, but not on the finest."]}}